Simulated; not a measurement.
{"formula": "Hf3ZrO8", "space_group": "I-42m", "property": "dielectric response", "method": {"name": "r²SCAN perturbation theory, at 0 K", "program": "dft", "known_error": "In our tests against measurements, in r²SCAN, electronic permittivities under 5, in transition metals' compounds, were typically 10% off (4 crystals), and static ones over 40 were from 6 to 130% too high, the largest worst (8, mostly measured at room temperature)."}, "notes": ["The indices and the reflectance, at normal incidence, hold well below the gap and above the vibrations, and the polarisability is by Clausius and Mossotti's relation. A single permittivity is a mean over directions, and the single index and the reflectance follow from the mean electronic permittivity. The principal indices are listed lowest first, and the birefringence is their spread.", "Tensors have x along a and y in the plane of a and b, and a Born tensor is that of the atom at its site's listed position, with a row for each direction of the field. An element's sites are numbered in the structure's order.", "The listed frequencies are harmonic, at Γ and transverse, with each degenerate set given once. Stability away from Γ wasn't calculated.", "The static permittivity is for a cell that keeps its shape, so it leaves out any part from a piezoelectric strain.", "The values leave out spin–orbit coupling.", "The remaining notes are on the crystal's structure and ground state.", "The gap in r²SCAN is typically 20 to 30% too narrow, by our tests."], "structure": {"cell": {"a": 5.067, "c": 10.419}, "sites": [["Hf", "2a", 0, 0, 0], ["Hf", "4d", 0, 0.5, 0.25], ["Zr", "2b", 0, 0, 0.5], ["O", "8i", 0.2487, 0.2487, 0.0985], ["O", "8i", 0.2498, 0.2498, 0.3478]], "relaxed_in": "r²SCAN", "starting_structure": "an ordered model of a disordered alloy, made by putting other elements into a structure from the Materials Project or the Crystallography Open Database and relaxing it with the learned potential PET-OMat"}, "values": {"static_permittivity": 91.9, "electronic_permittivity": 4.81, "ionic_permittivity": 87.1, "refractive_index": 2.19, "principal_refractive_indices": [2.117, 2.232, 2.232], "birefringence": 0.115, "reflectance_below_the_gap": 0.14, "electronic_polarisability_Å3_per_formula_unit": 17.9, "static_permittivity_tensor": [[129, 0, 0], [0, 129, 0], [0, 0, 17.3]], "electronic_permittivity_tensor": [[4.98, 0, 0], [0, 4.98, 0], [0, 0, 4.48]], "born_charges_e": [{"site": "Hf1", "mean": 5.3, "tensor": [[5.59, 0, 0], [0, 5.59, 0], [0, 0, 4.71]]}, {"site": "Hf2", "mean": 5.29, "tensor": [[5.52, -0.04, 0], [0.04, 5.52, 0], [0, 0, 4.84]]}, {"site": "Zr", "mean": 5.36, "tensor": [[5.62, 0, 0], [0, 5.62, 0], [0, 0, 4.84]]}, {"site": "O1", "mean": -2.67, "tensor": [[-2.8, -0.73, 0.02], [-0.73, -2.8, 0.02], [0.03, 0.03, -2.4]]}, {"site": "O2", "mean": -2.64, "tensor": [[-2.76, 0.7, 0.02], [0.7, -2.76, 0.02], [0, 0, -2.4]]}], "infrared_active_frequencies_cm-1": [70, 78, 108, 182, 225, 241, 301, 325, 445, 458, 471, 482, 601, 619, 668], "permittivity_that_each_adds": [78.0, 0.09, 0.78, 0.01, 0.1, 0.2, 0.05, 3.93, 0.0, 3.6, 0.32, 0.0, 0.0, 0.0, 0.0], "other_optical_frequencies_cm-1": [55, 136, 152, 289, 310, 624, 658, 716, 718], "highest_polar_longitudinal_frequency_cm-1": 730}, "ground_state": {"method": "r²SCAN", "program": "dft", "energy_above_hull_meV_per_atom": 43, "magnetic_order": "none"}, "notes_on_the_results": {"notes": ["Of the 87.1 that the ions add to the mean permittivity, 78.0 comes from the vibration at 70 cm⁻¹ (kinetic energy 89% O and 10% Hf). The polar vibrations' mean frequency, weighted by what each adds and taken over inverse squares, is 74 cm⁻¹.", "The lowest optical vibration's kinetic energy is 83% Hf and 17% O, and the highest one's 100% O."]}, "run_times": {"this_property": ["r²SCAN DFPT Γ-point phonons, permittivity and Born charges with their ground state (12 atoms, 75 k-points, 75-point k-mesh for the density and further k-points of its own for the field's response): 20 s on 16 vCPUs (AMD EPYC)."]}}